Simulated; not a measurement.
{"formula": "TiS3", "space_group": "P2_1/m", "property": "point defect", "of": {"defect": "Se on S's site", "site": ["S", "2e", 0.6227, 0.25, 0.8254]}, "method": {"name": "r²SCAN+rVV10 supercell at one k-point, searched from several starting structures in PBEsol, corrected for its size, and set against HSE06's band edges", "program": "VASP 6.6.1, with our DFT code for the band edges and the permittivity, and pydefect 0.10.1 for the correction", "known_error": "This sort of defect wasn't checked systematically, but donors' levels deeper than 0.1 eV were 0.4 eV from measured ones on average, and anion vacancies' 0.6 eV; formation energies were 0.5 eV off for Schottky and Frenkel pairs, nearly all in halides, and a like calculation of neutral oxygen vacancies was 0.8 eV off."}, "notes": ["An electron that might trap itself beside it wasn't sought. Only the nearest neighbours are listed, so longer bonds may be left out."], "caution": "Some of these results are doubtful; see the notes after them.", "structure": {"cell": {"a": 4.996, "b": 3.403, "c": 8.818, "beta": 97.44}, "sites": [["Ti", "2e", 0.2155, 0.25, 0.3476], ["S", "2e", 0.0293, 0.25, 0.822], ["S", "2e", 0.6227, 0.25, 0.8254], ["S", "2e", 0.7381, 0.25, 0.4498]], "relaxed_in": "r²SCAN+rVV10", "starting_structure": "a measured one from the Crystallography Open Database"}, "values": {"host_band_gap_eV": 1.09, "stable_charges": [0], "transition_levels": [], "formation_energy_with_fermi_level_at_valence_band_top_eV": {"0": 0.24}, "formation_energy_with_fermi_level_in_mid_gap_eV": 0.24, "growth_for_these_energies": {"favours_the_defect": "most", "chemical_potentials_from_elements_at_0_K_eV": {"Se": 0.0, "S": -0.1}, "in_equilibrium_with": ["elemental Se", "solid TiS₂ from the Materials Project"]}}, "ground_state": {"method": "r²SCAN+rVV10", "program": "our DFT code", "energy_above_hull_meV_per_atom": 0, "magnetic_order": "none"}, "notes_on_the_results": {"notes": ["Charges from +2 to −2 were calculated, in a supercell of 48 atoms whose images lie 9.6 Å apart. There, at one mean-value k-point, away from Γ, VASP relaxed 15 defect structures with PBEsol, and then, with r²SCAN+rVV10, the best at each charge that the defect held. A relaxation stops, often at its first step in the second functional, once it is predicted to gain under 4 meV more in the first or 8 meV in the second, and that gain is counted. One that runs out of steps may have up to 50 meV left. The size correction (after Kumagai and Oba) uses a static permittivity of 7 to 21 by axis, from our DFT code's perturbation theory with r²SCAN. That functional gives this crystal a direct gap of only 0.52 eV, so the permittivity is a rough one, from a coarse k-mesh that avoids the points of high symmetry. Of three sites it is on the one that is lowest at a charge of 0, by 0.01 and 0.03 eV in PBEsol. Its other charges were started only there, and on another site its levels may differ.", "Aligned by the mean electrostatic potential, HSE06's valence-band top lies 0.25 eV below r²SCAN+rVV10's, and its conduction-band bottom 0.35 eV above r²SCAN+rVV10's, whose gap is 0.48 eV with the supercell's settings. Unless it is said below, a deep level stays put while those edges move, so its depth changes by that edge's shift.", "The defect is neutral at every Fermi level, with no level in the gap.", "At a charge of 0, it has 1 S at 2.17 Å and 2 Ti at 2.63 Å, where S had 1 S at 2.04 Å and 2 Ti at 2.49 Å.", "The remaining notes are on the crystal's structure and ground state.", "Learned potentials relaxed some other structures of this formula and put them higher, and DFT didn't calculate them, so one may still be lower.", "In r²SCAN+rVV10, a gap as narrow as this crystal's is often half the real one, or less."]}, "run_times": {"this_property": ["Our DFT code, r²SCAN single point, 2 runs (8 atoms): 4 s (72 k-points) and 7 s (288 k-points) on 4 vCPUs.", "Our DFT code, r²SCAN single point with band energies, 4 runs (8 atoms, 150 k-points): from 5 s (bands at 4 k-points) to 11 s (bands at 244 k-points) on 4 vCPUs, summing to 31 s.", "Our DFT code, HSE06 single point with band energies (8 atoms, 120 k-points, bands at 2 k-points): 48 s on 16 vCPUs (AMD EPYC).", "Our DFT code, r²SCAN DFPT permittivity and Born charges with their ground state (8 atoms, 70 k-points): 3.3 min on 4 vCPUs (Intel Xeon 6975P-C).", "Our DFT code, r²SCAN DFPT Γ-point phonons with their ground state (8 atoms, 70 k-points): 9.9 min on 4 vCPUs (Intel Xeon 6975P-C).", "pydefect, finite-size charge corrections, 12 runs: 2 to 3 s each on 4 vCPUs (AMD EPYC), summing to 28 s.", "Its runs, timed or not, include those on the perfect crystal, and any on an element, but not those behind its hull of competing phases."]}}